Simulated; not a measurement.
{"formula": "U3Si2C2", "space_group": "I4/mmm", "property": "surface energy and work function", "of": {"face": "(1 1 0)", "termination": "U3Si2C2, with U3Si2C2 at 2.57 Å beneath it as cut"}, "method": {"name": "r²SCAN on a slab", "program": "dft", "known_error": "In our r²SCAN tests on four faces of Fe and Ni, work functions were 0.25 to 1.0 eV too low, and Fe's mean surface energy matched measurement; other magnets' are untested."}, "notes": ["The slab was started in the crystal's magnetic order, and no other was tried at the face.", "Its f electrons can settle in other orbitals than the crystal's, which isn't checked directly. In our tests that moved a metal's surface energy by about 0.1 J/m², and made an oxide's far too high.", "The surface stress is rough: in our test on one face of a metal, it went from 0.8 to 1.9 N/m with the mesh and the thickness.", "The moments are sizes, for each element's outermost atoms, however deep those lie. Each is within a sphere whose radius is about 0.4 of its atom's shortest bond, so a change in that bond at the face changes the value by that alone.", "The cut breaks 17.3 U–Si (3.03 to 3.04 Å), 17.3 U–U (3.57 to 3.71 Å) and 8.6 U–C (2.59 Å) bonds per nm², for the two new faces together.", "The slab is bare and stoichiometric. A learned potential (PET-OMat) chose its cut and starting positions, from which r²SCAN relaxed it. A reconstruction may have been missed, and no other thickness was tried.", "The values leave out spin–orbit coupling.", "The remaining notes are on the crystal's structure and ground state.", "A partly filled 5f shell has several states in r²SCAN, and a calculation can end in one that is up to 0.1 eV per atom above the lowest, with another gap and another ranking of the magnetic orders. In our tests, r²SCAN's volumes for metals with moments on uranium ran from 4% too small to 7% too large. In our tests against measurement, r²SCAN bound uranium's carbides too weakly, by 0.05 to 0.3 eV per atom, and most where they have least carbon.", "DFT can miss strong correlation in the 5f bands of uranium, so the real states at the Fermi level may be quite different.", "r²SCAN can give a metal moments that are too large, or that the real one lacks, and can choose the wrong order."], "caution": "Some of these results are doubtful; see the notes after them.", "structure": {"cell": {"a": 3.637, "c": 18.007}, "sites": [["U", "2a", 0, 0, 0], ["U", "4e", 0, 0, 0.1793], ["Si", "4e", 0, 0, 0.41], ["C", "4e", 0, 0, 0.3049]], "relaxed_in": "r²SCAN", "starting_structure": "a calculated one from the Materials Project", "slab": {"atoms": 56, "thickness_A": 10.3, "surface_cell": {"a": 9.36, "b": 10.29, "gamma": 74.1}}}, "values": {"surface_energy_J_per_m2": 1.35, "work_function_eV": 3.3, "tensile_surface_stress_averaged_over_directions_N_per_m": 1.4, "outer_atoms_move_out_from_slab_middle_A": {"C": -0.13, "Si": 0.1, "U": -0.1}, "moment_within_spheres_of_topmost_atoms_μB": {"U": {"least": 1.47, "greatest": 2.2}}, "their_moment_within_spheres_in_the_crystal_μB": {"U": {"least": 1.49, "greatest": 2.16}}}, "ground_state": {"method": "r²SCAN", "program": "dft", "energy_above_hull_meV_per_atom": 0, "magnetic_order": "ferrimagnetic"}, "notes_on_the_results": {"notes": ["Those differ slightly, which adds to the error of any difference between the runs, and can by itself fail a check.", "The remaining notes are on the crystal's structure and ground state.", "The ground state's moments on uranium are the spins alone, without the orbital moments that spin–orbit coupling brings. The real moments on uranium, and their order, may be quite different, and in many such metals they vanish.", "A distortion to a lower symmetry strains the crystal by up to 2.0%, which is averaged out in the structure that is given.", "Spin–orbit coupling takes the ground state's density of states at the Fermi level from 0.55 to 0.71 per eV per atom. So large a change may come from a sharp peak, and is then unreliable."]}, "run_times": {"this_property": ["The learned potential PET-OMat, first guess at the structure, which DFT may not use (14 atoms): 14 s on 4 vCPUs (Intel Xeon).", "The learned potential PET-OMat, screening and relaxations of candidate slabs, 4 runs: from 62 s (at most 96 atoms, 1 face) to 3.0 min (at most 96 atoms, 10 faces) on 16 vCPUs (AMD EPYC), summing to 7.7 min.", "r²SCAN relaxation in a fixed cell, 5 runs (spin-polarised, cell with vacuum): from 2.2 min (28 atoms, 55 k-points, 7 steps) to 13 min (56 atoms, 16 k-points, 11 steps) on 16 vCPUs (AMD EPYC), summing to 36 min.", "r²SCAN single point, 9 runs (spin-polarised): from 2.2 min (28 atoms, 128 k-points, cell with vacuum) to 7.2 min (28 atoms, 96 k-points, cell with vacuum) on 16 vCPUs (AMD EPYC), summing to 33 min.", "r²SCAN single point, with its SCF unconverged (56 atoms, 48 k-points, spin-polarised, cell with vacuum): 33 min on 16 vCPUs (AMD EPYC).", "r²SCAN single point (56 atoms, 48 k-points, spin-polarised, cell with vacuum): 1.7 h on 32 vCPUs (Intel Xeon).", "Together these used 85 vCPU-hours.", "These runs were for 5 cuts of its faces together."]}}